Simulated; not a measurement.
{"formula": "Sc2WO6", "space_group": "P4_2/mnm", "property": "point defect", "of": {"defect": "interstitial W"}, "method": {"name": "r²SCAN supercell at one k-point, searched from several starting structures in PBEsol, relaxed in VASP, given its energies by single points in our DFT code, corrected for its size, and set against HSE06's band edges", "program": "VASP 6.6.1 for the supercells' structures, with our DFT code for their energies, our DFT code for the band edges and the permittivity, and pydefect 0.10.1 for the correction", "known_error": "This sort of defect wasn't checked systematically, but donors' levels deeper than 0.1 eV were 0.4 eV from measured ones on average, and anion vacancies' 0.6 eV; formation energies were 0.5 eV off for Schottky and Frenkel pairs, nearly all in halides, and a like calculation of neutral oxygen vacancies was 0.8 eV off. All those tests but the oxygen vacancies' had VASP's energies for the supercells, and not our DFT code's. The cells weren't relaxed again in our DFT code, which would usually change the energies only slightly. A capture's relaxation and emission peak are more sensitive to that."}, "notes": ["The remaining notes are on the crystal's structure and ground state.", "The gap in r²SCAN is typically 20 to 30% too narrow, by our tests.", "With spin–orbit coupling a gap in r²SCAN is usually too narrow, so it needn't be nearer the real one than the gap without."], "caution": "Some of these results are doubtful; see the notes after them.", "structure": {"cell": {"a": 4.755, "c": 9.333}, "sites": [["Sc", "4e", 0, 0, 0.3336], ["W", "2a", 0, 0, 0], ["O", "4f", 0.2875, 0.2875, 0], ["O", "8j", 0.3102, 0.3102, 0.347]], "relaxed_in": "r²SCAN", "starting_structure": "a calculated one from the Alexandria database"}, "values": {"host_band_gap_eV": 3.93, "stable_charges": [6, 4, 2, 1, 0], "further_charges_may_be_stable": true, "transition_levels": [{"charges": "+6/+4", "above_valence_band_eV": null, "below_conduction_band_eV": null}, {"charges": "+4/+2", "above_valence_band_eV": 2.79, "below_conduction_band_eV": 1.14}, {"charges": "+2/+1", "above_valence_band_eV": 2.99, "below_conduction_band_eV": 0.94}, {"charges": "+1/0", "above_valence_band_eV": 3.32, "below_conduction_band_eV": 0.61}], "formation_energy_with_fermi_level_at_valence_band_top_eV": {"+6": null, "+5": -10.16, "+4": -7.97, "+3": -5.09, "+2": -2.38, "+1": 0.61, "0": 3.93}, "formation_energy_with_fermi_level_in_mid_gap_eV": null, "growth_for_these_energies": {"favours_the_defect": "most", "chemical_potentials_from_elements_at_0_K_eV": {"W": -0.68}, "in_equilibrium_with": ["solid Sc₆WO₁₂ from Alexandria", "solid W₁₇O₄₇ from the Materials Project"]}, "opposite_growth": {"chemical_potentials_from_elements_at_0_K_eV": {"W": -6.07}, "in_equilibrium_with": ["O₂ gas at 1000 K and 1 bar", "solid Sc₆WO₁₂ from Alexandria"], "adds_to_formation_energy_eV": 5.39}, "unpaired_electrons": {"+6": 0, "+4": 0, "+2": 0, "+1": 1, "0": 0}, "capture_of_a_carrier": {"charge_before": 4, "captures": "hole", "zero_phonon_line_eV": 2.2, "relaxation_energy_eV": null, "mean_phonon_energy_meV": null, "huang_rhys_factor": null, "classical_barrier_to_nonradiative_capture_eV": null, "emission_peak_if_radiative_eV": null, "emission_width_at_300_K_eV": null}}, "ground_state": {"method": "r²SCAN", "program": "our DFT code", "energy_above_hull_meV_per_atom": 9, "magnetic_order": "none"}, "notes_on_the_results": {"notes": ["Charges from +6 to 0 were calculated, in a supercell of 72 atoms whose images lie 9.5 Å apart. There, at one mean-value k-point, away from Γ, VASP relaxed 18 defect structures with PBEsol, and then, with r²SCAN, the best at each charge that the defect held. A relaxation stops, often at its first step in the second functional, once it is predicted to gain under 4 meV more in the first or 8 meV in the second, and that gain is counted. One that runs out of steps may have up to 50 meV left. The size correction (after Kumagai and Oba) uses a static permittivity of 34.", "Aligned by the mean electrostatic potential, HSE06's valence-band top lies 0.66 eV below r²SCAN's, and its conduction-band bottom 0.45 eV above r²SCAN's, whose gap is 2.81 eV with the supercell's settings. These values leave out spin–orbit coupling, which narrows the ground state's gap by 0.10 eV. Unless it is said below, a deep level stays put while those edges move, so its depth changes by that edge's shift.", "The formation energies and levels are from single points in our DFT code with r²SCAN, at the same k-point, on the structures that VASP relaxed: the perfect cell's and the defect's at charges of +6, +5, +4, +3, +2, +1 and 0. The elements' energies are our DFT code's too, as the chemical potentials are. The structures, the spins, the orbitals that decide which states count and the relaxation that follows a capture are VASP's. So are r²SCAN's own gap and band edges above, and the energy by which the perfect crystal traps a carrier, which therefore compares only roughly with the energies here.", "The level (+4/+2) takes more than one electron at once, but there the charge +3 lies 0.08 eV higher, so near that a negative U isn't shown.", "At a charge of +4, it has 6 O at 1.89 to 2.16 Å. At a charge of +2, it has 6 O at 1.98 to 2.13 Å. At a charge of +6, it has 6 O at 1.85 to 2.05 Å, and one Sc atom has moved 0.8 Å away from it. At a charge of +1, with one unpaired electron and 65% of the atoms' spin on one W, it has 6 O at 2.05 to 2.18 Å. At a charge of 0, it has 6 O at 2.05 to 2.20 Å.", "From its element at 0 K, whatever else that would form, it costs 0.68 eV less.", "At a charge of +4 the defect can capture a hole from the valence-band top, which frees 2.20 eV. The energy that the atoms then give to phonons is too sensitive to the small forces that were left on the initial structure, so it isn't given, and nor is what follows from it. Any error in HSE06's gap passes into these energies. This capture is at the level (+5/+4), 2.20 eV above the valence-band top and 1.73 eV below the conduction-band bottom. That isn't among the levels above, since the state at a charge of +5 misses being stable by 0.19 eV where it comes nearest. In that state, with one unpaired electron and 69% of the atoms' spin on one W, it has 6 O at 1.90 to 2.02 Å. Transitions within W's own d or f shells weren't calculated. The hole is taken from its band's edge, though by this method it first traps itself in this crystal, by 0.43 eV, which would lower the zero-phonon line by as much.", "Where W has a partly filled d or f shell, its levels are less sure, since r²SCAN misplaces such a shell. No run was made at a negative charge, since the search stops where PBEsol shows no level of the defect's own for more electrons, so such a state isn't ruled out. At a charge of +6 the correction for the cell's size is 2.9 eV. It takes the charge as a point, and hasn't been tested here at so high a charge, so what rests on that state is less sure than usual.", "O₂ is taken as no richer than at 1000 K and 1 bar, and all else is at 0 K. With the Fermi level near enough to the valence-band top its energy is below zero, so it would form until it had pushed the Fermi level back.", "The size correction reaches 2.9 eV, so the energy at a charge of +6 and +5 is less sure. Each charge's spin was chosen at a k-point that splits degenerate levels, and in PBEsol unless another came close there, so a higher one may be the true one. Only its likeliest places were calculated, so a lower one may have been missed. Only the nearest neighbours are listed, so longer bonds may be left out. In such a compound of W, HSE06's gap may be too wide as well as too narrow, and the levels' depths err with it. The edges' error also passes into the formation energies of charged states, and of those with a shallow or localised carrier.", "At one or more charges, the potentials at the distant atoms, on which the correction for the supercell's size is aligned, disagree among themselves. So that correction is unusually uncertain there, and the values that it's likeliest to spoil aren't given.", "The remaining notes are on the crystal's structure and ground state.", "The crystal lies 9 meV per atom above another structure of this formula, one built by analogy with a form of Sc₂TeO₆, in space group P321."]}, "run_times": {"this_property": ["Our DFT code, r²SCAN single point, 9 runs: from 6 s (18 atoms, 75 k-points) to 2.1 min (73 atoms, 1 k-point, spin-polarised, charged cell) on 4 vCPUs, summing to 9.7 min.", "Our DFT code, HSE06 single point with band energies (18 atoms, 75 k-points, bands at 3 k-points): 92 s on 16 vCPUs (AMD EPYC).", "Our DFT code, r²SCAN single point with band energies (18 atoms, 108 k-points, bands at 4 k-points): 9 s on 4 vCPUs (AMD EPYC).", "Our DFT code, r²SCAN DFPT Γ-point phonons, permittivity and Born charges with their ground state (18 atoms, 64 k-points, further k-points of its own for the field's response): 36 s on 16 vCPUs (AMD EPYC).", "pydefect, finite-size charge corrections, 25 runs: 2 to 4 s each on 4 vCPUs, summing to 72 s.", "Its runs, timed or not, include those on the perfect crystal, and any on an element, but not those behind its hull of competing phases."]}}